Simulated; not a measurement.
{"fragment": "SiH2I", "formula": "SiH2I", "covered_by": "Mo*, 24 in the cell, or 17.7 a nm²", "face": "Mo₃Si(110)", "about": "Part of a network of reactions for the thermal atomic layer deposition of Mo3Si on itself. The slab was cut from the crystal at rev-vdW-DF2's lattice (a = 4.891 Å), and is 6.7 Å thick, with its lowest 44% of atoms held and Si outermost. In rev-vdW-DF2 it had the lowest surface energy of 15 endings of 5 low-index faces that aren't polar, each in its smallest cell, at chemical potentials midway between those of the film's equilibria with its two neighbouring solids. In rev-vdW-DF2's tests of this slab with Cl, CO and an adatom, a finer k-mesh than the energies' moved an energy of adsorption by up to 0.008 eV (0.5%), a wider cell (where the site was the same) by 0.005 eV (0.3%), and more held layers by 0.05 eV (3.1%), where the percentages are of those energies' mean size.", "method": "Plane-wave PAW DFT in our DFT code. rev-vdW-DF2 made the structures and vibrations, from starts that learned potentials proposed, and r²SCAN+rVV10, optB88-vdW and RPBE are single points on those structures. optB88-vdW is close kin to rev-vdW-DF2, so their agreement shows little. RPBE has no dispersion, so it binds large fragments too weakly, to the slab and to each other. A star marks what is adsorbed. Energies are electronic, with no zero-point energy unless they say so. PET-MAD ran with D3 dispersion. The slab is Mo48Si24, with its lowest 32 atoms held, in a cell of 1.35 nm² by 25 Å, with a dipole correction. Its k-mesh is 2×2 shifted for structures and 3×3 shifted for energies, which are extrapolated from a Gaussian smearing of 0.2 eV. Each energy had a search for lower electronic states. rev-vdW-DF2's also tested for a magnet, and the other methods have spin only where it found one. In a bond or a structure the slab's atoms are marked (s) and the layer's (l), and z is from the slab's highest atom under the layer alone. Atoms count as bonded within 1.22 times the sum of their covalent radii plus 0.1 Å, and hollows of different stacking aren't told apart. The layer serves as the surface. Its atoms stay near their places in the lowest arrangement found in which all touch the slab, and none of the slab's moves by over about 1.8 Å. Each energy is taken against that layer alone. Whatever the equation names is added to the whole layer. Whether such a layer would form, or last at a process's temperature, isn't tested here.", "the_layer_alone_in_rev-vdW-DF2": {"copies_by_their_bonds": {"Mo to 3 Mo and 3 Si": 8, "Mo to 2 Mo and 2 Si": 8, "Mo to 1 Si": 8}, "contacts_of_bonding_length_between_copies": {"Mo–Mo": 80}}, "known_errors": ["Against 9 binding energies of H, O and small molecules on Ru, Rh and Ir, derived from measurements, the mean absolute error was 0.33 eV (29% of the mean size) in rev-vdW-DF2, 0.49 (43%) in r²SCAN+rVV10, 0.33 (29%) in optB88-vdW and 0.29 (25%) in RPBE. In rev-vdW-DF2, all of them were too strong. RPBE's error is mostly that of NH₃ and two alkanes, which it binds too weakly or not at all. In rev-vdW-DF2, 7 differences between them of over 0.2 eV (0.61 on average) were 25% off, and 100% had the right sign. So rev-vdW-DF2 missed our pass mark (0.2 eV and 25%, with differences under 50% off and 85% right in sign). Trends between faces are barely tested. No measured case had a halogen, a precursor or a large ligand, or was on Mo or a compound.", "That check is of clean faces. Among spectators only two values were checked, water's binding among O on Ru and CO's barrier to burning among O on Rh (with 0.44 of a layer, against the measured 0.5), and the mean absolute error was 0.18 eV (20% of the mean size) in rev-vdW-DF2, 0.33 (37%) in r²SCAN+rVV10, 0.18 (21%) in optB88-vdW and 0.27 (30%) in RPBE. These are too few for a pass.", "A lower arrangement may exist. A fragment that is no step's reactant has seldom had such a start.", "Of 161 random states and tops on covered faces, a search twice as long from another seed found one lower by over 0.1 eV for 29 (18%), by 1.12 eV at most, and only a higher one for 25. It found one for 1 of the 2 that had none.", "In 14 random cases with no spin in the narrower cells, VASP's r²SCAN+rVV10 gave the saddles' heights over their two ends within 0.008 eV of this program's on average (1.0% of their mean size), and 0.04 eV at worst."], "search": "The learned potential PET-MAD relaxed 40 starts. Another learned potential relaxed the lowest again, with more starts. DFT relaxed 2 of the proposed structures.", "outcome": "No minimum was found in which it and the layer both stay whole. In rev-vdW-DF2 the lowest of the starts that broke gave 2 H* + I* + Si*.", "run_times": ["a search for a fragment's layers with the learned potential PET-MAD (100 atoms): 3,486 s on 16 vCPUs (AMD EPYC).", "anneals by molecular dynamics, and relaxations with a learned potential, and not DFT (96 atoms): 92 s on one shared H100.", "relaxations with a learned potential, and not DFT, 2 runs (96 to 100 atoms): 1 to 9 s each on one shared H100.", "rev-vdW-DF2 relaxation of a slab in our DFT code, 6 runs (96 to 100 atoms): 214 to 1,041 s each on 16 vCPUs (AMD EPYC, Intel Xeon).", "rev-vdW-DF2 single point on a slab in our DFT code, with a search for lower electronic states, 3 runs (96 atoms): 31 to 712 s each on 16 vCPUs (AMD EPYC, Intel Xeon).", "a search for a fragment's poses with the learned potential PET-MAD (100 atoms): 246 s on 16 vCPUs (AMD EPYC).", "r²SCAN+rVV10 single point on a slab in our DFT code, with a search for lower electronic states (96 atoms): 244 s on 16 vCPUs (AMD EPYC).", "optB88-vdW single point on a slab in our DFT code, with a search for lower electronic states (96 atoms): 159 s on 16 vCPUs (Intel Xeon).", "RPBE single point on a slab in our DFT code, with a search for lower electronic states (96 atoms): 129 s on 16 vCPUs (Intel Xeon)."]}